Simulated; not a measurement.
{"formula": "LiNpMo2O8", "space_group": "C2", "property": "refractive index and optical absorption", "method": {"name": "r²SCAN by independent particles, moved to HSE06's gap, without excitons, local fields, phonons or spin–orbit coupling", "program": "dft", "known_error": "We have no test on magnets, and in our tests on 54 other crystals with direct gaps over 1.2 eV, it missed the refractive index measured below the gap by 3% on average."}, "notes": ["Spin–orbit coupling, which is left out, splits a partly filled f shell, and may change the gap and this spectrum markedly.", "The onsets share the error of HSE06's gap. We have no test on such magnets, and in our tests on four magnetic dioxides of actinides HSE06 missed the measured gap by 0.3 eV on average.", "The remaining notes are on the crystal's structure and ground state.", "A partly filled 5f shell has several states in r²SCAN, and a calculation can end in one that is up to 0.1 eV per atom above the lowest, with another gap and another ranking of the magnetic orders. An order of the 5f electrons can distort a crystal far more here than it really does: in our tests it strained a cubic one by 3.5%.", "The ground state's moments on neptunium are the spins alone, without the orbital moments that spin–orbit coupling brings. The real moments on neptunium, and their order, may be quite different, or they may vanish.", "r²SCAN puts the filled 5f levels of neptunium too high and the empty ones too low, so the real gap may be much wider than r²SCAN's, as it was by 1.5 to 2 eV in our tests of three dioxides.", "With spin–orbit coupling a gap in r²SCAN is usually too narrow, so it needn't be nearer the real one than the gap without.", "r²SCAN can choose the wrong magnetic order, or give one to a crystal that really has none."], "caution": "Some of these results are doubtful; see the notes after them.", "structure": {"cell": {"a": 7.387, "b": 11.384, "c": 5.173, "beta": 134.07}, "sites": [["Li", "2a", 0, 0, 0], ["Np", "2b", 0, 0.7118, 0.5], ["Mo", "2a", 0, 0.4575, 0], ["Mo", "2b", 0, 0.2018, 0.5], ["O", "4c", 0.1521, 0.5452, 0.9113], ["O", "4c", 0.1548, 0.1205, 0.4024], ["O", "4c", 0.2351, 0.3702, 0.3842], ["O", "4c", 0.237, 0.2862, 0.8891]], "relaxed_in": "r²SCAN", "starting_structure": "a calculated one from the Open Quantum Materials Database"}, "values": {"refractive_index_at_long_wavelengths": 2.39, "electronic_permittivity": 5.73, "refractive_index_at_589_nm": 2.34, "refractive_index_at_589_nm_by_polarisation": {"nearly perpendicular to the ab plane": 2.06, "at 4° from a": 2.39, "along b": 2.7}, "birefringence_at_long_wavelengths": 0.215, "birefringence_at_589_nm": 0.644, "abbe_number": null, "onset_of_direct_absorption_at_1_per_μm_eV": 1.67, "onset_above_band_gap_eV": 0.05, "onset_of_direct_absorption_at_10_per_μm_eV": 1.81, "direct_absorption_at_589_nm_per_μm": 15, "efficiency_of_an_ideal_solar_cell_0.5_μm_thick_by_direct_absorption_percent": 27.8}, "ground_state": {"method": "r²SCAN", "program": "dft", "energy_above_hull_meV_per_atom": 34, "magnetic_order": "antiferromagnetic"}, "notes_on_the_results": {"notes": ["Every transition is moved up by 0.92 eV, which makes the least direct gap 1.62 eV, as in HSE06. That is also its band gap.", "The transition across r²SCAN's least direct gap is weak: its Kane energy 2|p|²/m is 0.02 eV, as a mean over polarisations. No transition at that point up to 3.0 eV higher has a mean Kane energy of 1 eV.", "Some polarisation reaches 1 per μm at 1.63 eV, and at 1.73 eV all of them do, a spread of 0.10 eV. The first polarisation lies at 10° from a and the last along b, 90° apart.", "Up to 9 eV, the mean ε₂, smoothed by 0.1 eV, has peaks of 5.1 at 1.9 eV, 0.42 at 3.2 eV, 0.88 at 4.2 eV and 7.0 at 5.7 eV.", "Light of 589 nm lies above the direct gap, so the index there is the real part of a complex one, which we haven't tested and which can change fast with the wavelength. The mean index doesn't rise from 656 nm to 486, where it is 3.12 and 1.59, so it has no Abbe number.", "Sunlight (AM1.5G) offers 24.8 mA/cm² above the band gap of 1.62 eV, of which a film 500 nm thick on a mirror, with no reflection at its front, absorbs 22.8. With only the radiative loss of a perfect absorber with that gap, a film's efficiency would be 27.8%. That is as uncertain as the absorption near the edge.", "The shift exceeds the gap that it corrects, so the strength of the absorption near the edge is uncertain. Where that absorption is strong, the index is uncertain too, even at long wavelengths. In a magnet one shift for all transitions is crude, and those within an ion's own shell, which colour many such crystals, are missing. With Np, spin–orbit coupling could lower the edge by anything from almost nothing to about 1.2 eV, and no value from this spectrum is corrected for that. If p, d or f levels of Np form a band edge, spin–orbit coupling mixes them, which can brighten a weak or forbidden transition, though not one that parity forbids, and can shrink the spread between polarisations. r²SCAN misplaces the f levels of Np, so the transitions from or to them are unreliable.", "The remaining notes are on the crystal's structure and ground state.", "The crystal's relaxation began in space group I-4 with 12 atoms in the primitive cell, and didn't keep that symmetry."]}, "run_times": {"this_property": ["HSE06 single point with band energies, 2 runs (24 atoms, 3×3×3 k-mesh, bands at 6 k-points, spin-polarised): 10 to 14 min each on 16 vCPUs (Intel Xeon).", "PBEsol+U single point, 2 runs (24 atoms, 8 k-points, spin-polarised): 20 to 48 s each on 4 vCPUs (Intel Xeon).", "PBEsol+U search for the lowest filling of the orbitals (24 atoms, 8 k-points, spin-polarised, light settings): 2.2 min on 4 vCPUs (Intel Xeon).", "r²SCAN single point with independent-particle optics, 2 runs (24 atoms, 128 k-points, spin-polarised): 2.0 min (1 k-point for the optics, 75 empty bands) and 12 min (113 empty bands, k·p interpolation between the k-points) on 16 vCPUs.", "Together these used 10 vCPU-hours."]}}